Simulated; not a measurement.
{"formula": "Ba2Sr2CaTi5O15", "space_group": "Pm", "property": "large polarons", "method": {"name": "r²SCAN, by Fröhlich's model and Feynman's solution of it, from the band masses, the Born charges and the vibrations at Γ", "program": "dft", "known_error": "In our tests on six simple semiconductors and halides, the electrons' coupling lay within 20% of the value that follows from measurements in five (listed by Devreese, arXiv:cond-mat/0004497) and was half of it in CuCl (whose measured phonon we took from memory), and holes, edges of d or f bands and compounds of Pb, Bi or Po weren't tested."}, "notes": ["Masses are in electron masses, at the polar phonons' energy from each band edge, and α is the Fröhlich coupling. The model leaves out short-range forces, which can trap a carrier whatever its α.", "Here k is in the reciprocal vectors of the cell that is given.", "The remaining notes are on the crystal's structure and ground state.", "The gap in r²SCAN is typically 20 to 30% too narrow, by our tests."], "caution": "Some of these results are doubtful; see the notes after them.", "values": {"electron_frohlich_coupling": 2.43, "electron_polaron_binding_meV": 191, "electron_polaron_mass_m_e": null, "hole_frohlich_coupling": 3.36, "hole_polaron_binding_meV": 267, "hole_polaron_mass_m_e": null, "mean_longitudinal_polar_phonon_meV": 78}, "structure": {"cell": {"a": 8.803, "b": 3.916, "c": 8.921, "beta": 88.94}, "sites": [["Ba", "1a", 0, 0, 0], ["Ba", "1a", 0.2025, 0, 0.3991], ["Sr", "1a", 0.3994, 0, 0.7926], ["Sr", "1a", 0.599, 0, 0.19], ["Ca", "1a", 0.7883, 0, 0.5757], ["Ti", "1b", 0.0929, 0.5, 0.6942], ["Ti", "1b", 0.3037, 0.5, 0.089], ["Ti", "1b", 0.5015, 0.5, 0.4948], ["Ti", "1b", 0.6967, 0.5, 0.8871], ["Ti", "1b", 0.8947, 0.5, 0.2972], ["O", "1a", 0.1094, 0, 0.7061], ["O", "1a", 0.3115, 0, 0.1036], ["O", "1a", 0.517, 0, 0.5089], ["O", "1a", 0.7003, 0, 0.9046], ["O", "1a", 0.8968, 0, 0.3156], ["O", "1b", 0.1037, 0.5, 0.2057], ["O", "1b", 0.212, 0.5, 0.9056], ["O", "1b", 0.3102, 0.5, 0.6056], ["O", "1b", 0.419, 0.5, 0.3048], ["O", "1b", 0.5052, 0.5, 1.0025], ["O", "1b", 0.6074, 0.5, 0.7058], ["O", "1b", 0.7124, 0.5, 0.4205], ["O", "1b", 0.7968, 0.5, 0.1163], ["O", "1b", 0.9047, 0.5, 0.8061], ["O", "1b", 1.0014, 0.5, 0.5123]], "relaxed_in": "r²SCAN", "starting_structure": "a calculated one from the Materials Project"}, "ground_state": {"method": "r²SCAN", "program": "dft", "energy_above_hull_meV_per_atom": 17, "magnetic_order": "none"}, "notes_on_the_results": {"notes": ["ε∞ is 5.39 and ε₀ is too large to be sure of, and 1/ε∞ − 1/ε₀, as a mean over directions, is 0.182. The longitudinal polar modes that screen most lie between 57 and 97 meV.", "Electrons, at Γ: the conductivity mass is 0.67, and α uses ⟨√m⟩² = 0.94. Summed over the polar modes, α is 2.43, and with a mean phonon of 76 meV the length √(ħ/2mω) is 7.3 Å. The polaron is bound by 191 meV, and its mass is 1.3. With the band's anisotropy, the coupling adds to the polaron's mass, to first order, as α = 3.13 would in a round band. By direction and band, the masses run from about 0.49 to 10 or more, so one mass stands for them only roughly. The conductivity mass and the polaron's mass are unsure, since they depend on how the band is interpolated and averaged between the calculated directions. So the polaron's mass counts as no value. By another interpolation of the bands, summed over the whole zone with any other valleys, the conductivity mass is about 0.77 instead.", "Holes, at the zone-boundary point k = (0.5, 0.5, 0.5): the conductivity mass is 1.4, and α uses ⟨√m⟩² = 1.8. Summed over the polar modes, α is 3.36, and with a mean phonon of 76 meV the length √(ħ/2mω) is 5.3 Å. The polaron is bound by 267 meV, and its mass is 3.7. With the band's anisotropy, the coupling adds to the polaron's mass, to first order, as α = 4.41 would in a round band. By direction and band, the masses run from about 0.85 to 17 or more, so one mass stands for them only roughly. So heavy a carrier, with so short a length, may really be a small polaron, which this model doesn't describe. The conductivity mass and the polaron's mass are unsure, since they depend on how the band is interpolated and averaged between the calculated directions. The band is no ellipsoid, and by a rough estimate its warping could change the polaron's mass by over a fifth. So the polaron's mass counts as no value.", "Each band within 0.12 eV of an edge is calculated out to 0.4 Å⁻¹ from it, and interpolated smoothly between the calculated directions. The conductivity mass is from the carriers' mean squared speed in those bands, by Boltzmann's weights. Their kT is set to two fifths of the phonons' energy, so that a parabolic band's current would be carried at that energy.", "For the coupling and the range of masses, a band is taken as a parabola in each direction, which understates α and the polaron's mass where it flattens further out. Where it doesn't reach the phonons' energy, the parabola is fitted where it comes nearest to that, and is rough. In the coupling, a split-off band counts by its Boltzmann factor at 300 K, or is left out if it's over 0.04 eV away and flat in some direction. A polaron's mass is the conductivity mass times the factor that Feynman's whole solution gives for the ellipsoid that best fits its band."]}, "run_times": {"this_property": ["r²SCAN DFPT Γ-point phonons, permittivity and Born charges with their ground state (25 atoms, 63 k-points, further k-points of its own for the field's response): 2.6 min on 16 vCPUs (Intel Xeon).", "r²SCAN DFPT Γ-point phonons with their ground state (25 atoms, 192 k-points): 5.3 min on 16 vCPUs (Intel Xeon).", "r²SCAN single point with band energies, 2 runs (25 atoms, 36 k-points, bands at 105 k-points): 18 to 51 s each on 16 vCPUs.", "r²SCAN single point with band energies (25 atoms, 36 k-points, bands at 338 k-points): 2.4 min on 16 vCPUs (Intel Xeon).", "Together these used 3.0 vCPU-hours."]}}